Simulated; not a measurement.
{"formula": "KCeSiS4", "space_group": "P2_1", "property": "orbital make-up of the electronic states", "method": {"name": "r²SCAN+rVV10, with Löwdin's projections of the states", "program": "our DFT code", "known_error": "In our tests on 61 crystals, our DFT code and VASP agreed within 0.05 eV on a centre and 1 point on a share nine times in ten, but another choice of orbitals often changes a share by 10 to 60% of itself, and typically moves a centre by 0.1 eV, or by 0.3 for an early metal's d and 0.7 for a metal's p."}, "notes": ["Our DFT code projects the states on free atoms' orbitals, made orthogonal by Löwdin's method, and our own script averages over energy, so counts and shares are approximate.", "A shell's centre is the mean energy of the middle 80% of its filled states, over all its element's atoms, and its marks are the means around their 10% and 90% points. Its count includes its share of the bonds, so a formally empty shell has one too.", "Energies are from the valence-band top, and states are counted down to −12 eV, or −17 for K 3p, Ce 5d, Si 3p and S 3p. A shell may have gaps between its marks, so its centre is a mean and needn't be a level. Weight in a distant band can pull a mark far out, and the centre too.", "The shares of the highest filled and the lowest empty state are means over any states that are degenerate with them. Those within 0.3 eV can differ, since a flatter band nearby can outweigh that state.", "The rest of the states lies in shells that aren't named, such as most elements' outer s, or in no orbital, as between the atoms. Most metals' empty p shells aren't projected on, so their neighbours' counts and shares take in part of that weight.", "The d shell of Ce is wide enough to take in part of the neighbours' states, so its weight in the filled states can be too high.", "These states are calculated without spin–orbit coupling, which would split Ce 4f.", "The remaining notes are on the crystal's structure and ground state.", "r²SCAN leaves the 4f electron of trivalent Ce at the Fermi level, which can make an insulator a metal. A partly filled 4f shell has several states in r²SCAN, and a calculation can end in one that is up to 0.1 eV per atom above the lowest.", "r²SCAN+rVV10 can choose the wrong magnetic order, or give one to a crystal that really has none."], "caution": "The crystal's structure or ground state is in some doubt; see the notes after the results.", "values": {"filled_shells": {"K 3p": {"electrons_per_atom": 6.0, "centre_eV": -14.2, "lower_mark_eV": -14.3, "upper_mark_eV": -13.9}, "Ce 5d": {"electrons_per_atom": 1.7, "centre_eV": null, "lower_mark_eV": null, "upper_mark_eV": -2.3}, "Ce 4f": {"electrons_per_atom": 1.2, "centre_eV": -0.3, "lower_mark_eV": -2.4, "upper_mark_eV": 0.0}, "Si 3p": {"electrons_per_atom": 2.2, "centre_eV": null, "lower_mark_eV": null, "upper_mark_eV": -4.4}, "S 3p": {"electrons_per_atom": 4.7, "centre_eV": -3.28, "lower_mark_eV": -5.8, "upper_mark_eV": -2.0}}, "shares_within_0.3_eV_of_the_valence_band_top_percent": {"Ce 4f": 97, "S 3p": 2}, "shares_within_0.3_eV_of_the_conduction_band_bottom_percent": {"Ce 4f": 95, "S 3p": 2, "Ce 5d": 2, "the rest": 1}, "shares_of_the_highest_filled_state_percent": {"Ce 4f": 96, "S 3p": 3}, "shares_of_the_lowest_empty_state_percent": {"Ce 4f": 95, "Ce 5d": 2, "S 3p": 1, "the rest": 2}, "other_spins_edge_below_the_valence_band_top_eV": 1.49, "other_spins_edge_above_the_conduction_band_bottom_eV": 0.71, "top_and_bottom_have_opposite_spins": false}, "structure": {"cell": {"a": 6.536, "b": 6.608, "c": 8.562, "beta": 107.62}, "sites": [["K", "2a", 0.2253, 0, 0.4328], ["Ce", "2a", 0.2663, 0.0172, 0.9456], ["Si", "2a", 0.2876, 0.4887, 0.1874], ["S", "2a", 0.0935, 0.4893, 0.3429], ["S", "2a", 0.1003, 0.4556, 0.9366], ["S", "2a", 0.4829, 0.7516, 0.2205], ["S", "2a", 0.4852, 0.7495, 0.7659]], "relaxed_in": "r²SCAN+rVV10", "starting_structure": "a calculated one from the Materials Project"}, "ground_state": {"method": "r²SCAN+rVV10", "program": "our DFT code", "energy_above_hull_meV_per_atom": 0, "magnetic_order": "ferromagnetic", "kind_of_order_is_decided_in_this_method": false}, "notes_on_the_results": {"notes": ["Part of Ce 5d lies far down, among the s bands, which pull its lower mark down to −13.0 eV, and can pull its centre too, which comes out at −4.54 eV, so neither is given as a value.", "Part of Si 3p lies far down, among the s bands, which pull its lower mark down to −13.3 eV, and can pull its centre too, which comes out at −7.81 eV, so neither is given as a value.", "The highest energy at which K 3p holds most of the states is −14.05 eV, and the next band begins 0.55 eV above that.", "The remaining notes are on the crystal's structure and ground state.", "The magnetic order is undecided, since the lowest states are too close to rank with confidence.", "The gap depends on the order: in r²SCAN+rVV10 and on the same k-points, another state, with opposed spins and no net moment, has a gap that is 0.06 eV wider.", "Beside the open 4f shell of trivalent Ce, the gap in r²SCAN+rVV10 usually opens at the 4f levels, and one of this size was typically a third of HSE06's in our tests."]}, "run_times": {"this_property": ["Our DFT code, r²SCAN+rVV10 single point with density of states (14 atoms, 100 k-points, 567-point k-mesh for the density of states, spin-polarised): 5.5 min on 16 vCPUs (AMD EPYC)."]}}